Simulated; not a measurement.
{"formula": "LaRuAs2", "space_group": "I4/mmm", "property": "Bader charges", "method": {"name": "r²SCAN, with Bader's analysis of the density", "program": "our DFT code", "known_error": "In our tests on over 100 crystals, our DFT code's and VASP's mean charges of an element differed by 0.01 e in the median, and by about 0.3 e at most, in perchlorates, where our DFT code's match a calculation with all the electrons."}, "notes": ["Sites are numbered by element in the order of the structure's list, and are given only where an element's atoms differ by 0.05 e or more.", "A Bader charge is not an oxidation state: in a salt it's usually smaller, and in an alloy it also counts how the atoms share the space.", "Our own script averages the atoms' charges, and gives any maximum of the density on a bond between two like atoms of a non-metal or metalloid to those atoms.", "Electrons between the atoms, as in an electride, count as an atom's unless the density has a maximum there."], "values": {"mean_charges_e": {"La": 1.61, "Ru": -0.29, "As": -0.66}, "charges_of_unlike_sites_e": {"As1": -0.76, "As2": -0.55}, "mean_basin_volumes_Å3": {"La": 21.6, "Ru": 17.6, "As": 23.5}}, "structure": {"cell": {"a": 4.157, "c": 19.964}, "sites": [["La", "4e", 0, 0, 0.1125], ["Ru", "4d", 0, 0.5, 0.25], ["As", "4c", 0, 0.5, 0], ["As", "4e", 0, 0, 0.3136]], "relaxed_in": "r²SCAN", "starting_structure": "a calculated one from the Alexandria database"}, "ground_state": {"method": "r²SCAN", "program": "our DFT code", "energy_above_hull_meV_per_atom": 76, "magnetic_order": "none"}, "run_times": {"this_property": ["Our DFT code, r²SCAN single point with Bader charges (8 atoms, 576 k-points): 24 s on 4 vCPUs (AMD EPYC)."]}}